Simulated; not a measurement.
{"formula": "NiV2O6", "space_group": "P-31m", "property": "electric field gradients and quadrupole couplings", "method": {"name": "r²SCAN+U (U = 2.4 eV on Ni and 1 eV on V)", "program": "our DFT code", "known_error": "In our tests on 74 crystals, none a known magnet or with a U, 83 quadrupole couplings lay typically 10% from the measured ones, but small ones can be far off, and in four salts with nearly degenerate d orbitals Fe's Mössbauer splittings were mostly 1.6 to 3 times too large."}, "notes": ["The gradients are for atoms at rest. Vzz is the tensor's principal value of largest size. A coupling is the size of eQVzz/h, for the isotope's tabulated quadrupole moment Q (Stone, IAEA, INDC(NDS)-0833, 2021).", "The gradient at Ni is less sure than the known error says. In our repeats of gradients over 0.3 × 10²¹ V/m² that passed our other checks, our DFT code's and VASP's sizes differed by over a quarter at 17 of 48 sites of Ni and 12 of 44 of Ir, against 4% of all others.", "The gradients are those of the magnetic state, whose order, uneven filling of the orbitals or slight distortion can give a site a gradient or an asymmetry that the structure's symmetry forbids. Where it makes a site's atoms differ, the largest is given. An NQR line leaves out the hyperfine field of that order, which would split it.", "The remaining notes are on the crystal's structure and ground state.", "In our tests on oxides of divalent Mn or Ni, the gap in r²SCAN with a U was mostly too narrow, by up to 1.8 eV.", "r²SCAN+U can choose the wrong magnetic order, or give one to a crystal that really has none."], "caution": "The crystal's structure or ground state is in some doubt; see the notes after the results.", "values": {"sites": {"Ni": {"Vzz_1e21_V_per_m2": -0.3, "asymmetry": 0.0, "isotope": "61Ni", "quadrupole_coupling_size_MHz": 1.17, "highest_NQR_line_MHz": 0.583}, "V": {"Vzz_1e21_V_per_m2": 0.55, "asymmetry": 0.0, "Vzz_axis": "along c", "isotope": "51V", "quadrupole_coupling_size_MHz": 0.693, "highest_NQR_line_MHz": 0.149}, "O": {"Vzz_1e21_V_per_m2": 3.14, "asymmetry": 0.45, "isotope": "17O", "quadrupole_coupling_size_MHz": 1.94, "highest_NQR_line_MHz": 0.561}}}, "structure": {"cell": {"a": 4.826, "c": 4.372}, "sites": [["Ni", "1a", 0, 0, 0], ["V", "2d", "1/3", "2/3", 0.5], ["O", "6k", 0.3536, 0, 0.2678]], "relaxed_in": "r²SCAN+U (U = 2.4 eV on Ni and 1 eV on V)", "starting_structure": "a calculated one from the Open Quantum Materials Database"}, "ground_state": {"method": "r²SCAN+U", "program": "our DFT code", "energy_above_hull_meV_per_atom": 90, "magnetic_order": "antiferromagnetic"}, "notes_on_the_results": {"notes": ["By Löwdin's projections, V's d orbitals hold 3.13 electrons, and dxy + dx²−y² − (dxz + dyz)/2 − dz² is +0.02, with z along the axis of Vzz. These counts move charge from anions to cations, so they compare only between sites with like neighbours, and to about 0.03 electron. A positive imbalance makes Vzz more positive, but uneven p orbitals, which aren't counted, often outweigh it.", "The remaining notes are on the crystal's structure and ground state.", "Another structure of this formula, a measured one (COD 2002496) in space group P-1, lies 90 meV per atom below the crystal."]}, "run_times": {"this_property": ["Our DFT code, r²SCAN+U single point with electric field gradients (18 atoms, 320 k-points, spin-polarised): 11 s on 16 vCPUs (AMD EPYC).", "Our DFT code, r²SCAN+U single point (18 atoms, 320 k-points, spin-polarised): 16 s on 16 vCPUs (AMD EPYC).", "Together these used 7.2 vCPU-minutes."]}}